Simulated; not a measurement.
{"series": "Films of Co (fcc) with diffuse faces", "what_changes": "the face and the current's direction", "about": "These values are gathered from the members' own records, and the series may have further members that aren't given here. A pair of members is compared in the methods that have both. The methods disagree on it if two put it in opposite orders, each by more than any stated margin, and it's otherwise too close to tell if one is within that margin. Signs are counted likewise. A percentage is null where the mean size is within the margin. Agreement between methods doesn't show that they're right.", "quantities": [{"quantity": "the resistivity at 10 nm and 295 K, in µΩ cm", "methods_and_checks": ["Plane-wave PAW DFT, on perfect crystals, each at its functional's own 0 K lattice. Each film or square line is a flawless single crystal at 295 K, with the bulk's bands, and with walls that are assumed to scatter every electron diffusely. Grain boundaries, liners, surface states and confinement are left out, so the narrowest widths only show that model's limit. It's solved in the relaxation-time approximation, in which each state takes the transport time of the nearest patch of the Fermi surface in the bulk's full Boltzmann solution for scattering by phonons. A mean is over 192 evenly spread orientations, as for long grains in series. This model passed its lab check on elemental metals' films. With diffuse faces the main method differed from 16 measured rises in resistivity of thin single-crystal films, of 6 elemental metals and nearly all from one laboratory, by 39% on average (12 too low), where our limit for passing is 50%, and gave about half of the one magnet's. It differed from 12 less certain values by a factor of 1.5 on average. An earlier study of this model missed a stricter limit on more films. Lines are unchecked. No compound has a firm check. The indices count a conventional cell whose a, b and c are 3.47, 3.47 and 3.47 Å. Our search can't find a magnetic order that needs a wider cell, or that is lower only once its own lattice has relaxed. A magnet's two spins are assumed to conduct apart, with no mixing and no scattering by magnons, so its resistivity can be far too low and its paths far too long."], "members": [{"member": "(001), with the current along [110]"}, {"member": "(001), with the current at right angles to [110]"}, {"member": "(110), with the current along [1-10]"}, {"member": "(110), with the current at right angles to [1-10]"}, {"member": "(111), with the current along [10-1]"}, {"member": "(111), with the current at right angles to [10-1]"}]}]}